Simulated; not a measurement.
{"formula": "Mn3RuN", "space_group": "Pmmm", "property": "relaxed structure and formation energy", "method": {"name": "r²SCAN", "program": "dft", "known_error": "On magnetic metals in our tests, it missed measured formation enthalpies by 0.08 eV per atom and volumes by 2% on average. Its competing phases and elements may have used any of our builds. Put on one zero, their energies agreed within 0.13 meV per atom in nine of ten, but about one magnetic run in fifty ended in another state."}, "notes": ["A learned potential took the relaxation's first steps, and DFT finished it. No distortion of lower symmetry was looked for, except any that an order of spins or orbitals brings, so the crystal may be unstable against one.", "The hull is built from a list of measured and predicted phases of these elements, in the same method. Most of those were relaxed by a learned potential and then loosely by DFT, which in a few left the potential's cell as it was.", "In our tests the cohesive energies of 22 transition metals missed by 0.4 eV per atom on average, and a compound carries its elements' errors in proportion.", "The states at the Fermi level are averaged over about 0.1 eV.", "A label such as Mn1 counts that element's sites, in the structure's order.", "Our list of phases has no other structure of this formula, so none was compared.", "r²SCAN can give a metal moments that are too large, or that the real one lacks, and can choose the wrong order.", "r²SCAN's large moments on Mn made several metals' volumes over 5% too large in our tests."], "caution": "Some of these results are doubtful; see the notes after them.", "values": {"formation_energy_eV_per_atom": -0.298, "energy_above_hull_meV_per_atom": 61, "cohesive_energy_eV_per_atom": 4.45, "band_gap_eV": 0.0, "states_at_fermi_level_per_eV_per_atom": 0.54, "unenhanced_sommerfeld_coefficient_mJ_per_K2_per_mol_of_atoms": 1.28, "density_g_per_cm3": 7.85, "volume_Å3_per_atom": 11.85, "magnetic_order": "antiferromagnetic", "kind_of_order_is_decided_in_this_method": true, "net_moment_μB_per_formula_unit": 0.0, "dimensions_of_bonding": 3, "is_polar": false, "nearest_neighbours_Å": {"Mn–N": 1.94, "Mn–Ru": 2.71}, "neighbours": {"Mn1": "2 N at 1.94 Å (180° apart), 2 Ru at 2.75 Å and 10 Mn (2 at 2.77 and 8 at 2.81 Å)", "Mn2": "2 N at 2.02 Å (86° apart), 8 Mn at 2.55 to 2.95 Å and 4 Ru at 2.71 Å", "Ru": "10 Mn (8 at 2.71 and 2 at 2.75 Å) and 2 Ru at 2.77 Å [cuboctahedron]", "N": "6 Mn (2 at 1.94 and 4 at 2.02 Å) [NMn₆ octahedron, angles 86 to 94°]"}, "lowest_mixture_of_other_formulas": [{"formula": "Mn3N2", "space_group": "I4/mmm", "share_of_atoms": 0.5, "formation_energy_eV_per_atom": -0.585, "structure_is_from": "the Materials Project"}, {"formula": "MnRu", "space_group": "Pm-3m", "share_of_atoms": 0.3, "formation_energy_eV_per_atom": -0.122, "structure_is_by_analogy": true}, {"formula": "Mn3Ru", "space_group": "P4/mmm", "share_of_atoms": 0.2, "formation_energy_eV_per_atom": -0.151, "structure_is_from": "our own calculations"}], "energy_above_that_mixture_meV_per_atom": 61}, "structure": {"cell": {"a": 2.772, "b": 3.886, "c": 5.501}, "sites": [["Mn", "1a", 0, 0, 0], ["Mn", "2t", 0.5, 0.5, 0.2682], ["Ru", "1c", 0, 0, 0.5], ["N", "1e", 0, 0.5, 0]], "relaxed_in": "r²SCAN", "before_relaxation": {"source": "a calculated one from the Alexandria database", "space_group": "Pmmm", "cell": {"a": 2.643, "b": 3.855, "c": 5.244}, "sites": [["Mn", "1a", 0, 0, 0], ["Mn", "2t", 0.5, 0.5, 0.2706], ["Ru", "1c", 0, 0, 0.5], ["N", "1e", 0, 0.5, 0]]}}, "notes_on_the_results": {"notes": ["The formation energy is relative to antiferromagnetic δ-Mn (lower in r²SCAN than its usual form), hcp Ru and N₂ molecules.", "In its magnetic order, a distortion shifts atoms by up to 0.09 Å, which is averaged out in the structure that is given."]}, "run_times": {"relaxation_and_ground_state": ["The learned potential PET-OMat, first guess at the structure, which DFT may not use (5 atoms): 8 s on 4 vCPUs (AMD EPYC).", "r²SCAN single point, 5 runs (5 atoms, spin-polarised): from 27 s (792 k-points, light settings) to 3.0 min (768 k-points, light settings) on 4 vCPUs (AMD EPYC), summing to 9.1 min.", "r²SCAN relaxation, 13 runs (spin-polarised): from 9 s (5 atoms, 600 k-points, 5 steps) to 42 s (10 atoms, 360 k-points, 12 steps) on 16 vCPUs (AMD EPYC), summing to 4.1 min.", "r²SCAN single point, 30 runs: from 6 s (5 atoms, 792 k-points, light settings) to 33 s (10 atoms, 352 k-points, spin-polarised, light settings) on 4 vCPUs (AMD EPYC), summing to 9.3 min.", "r²SCAN single point, 11 runs (10 atoms, spin-polarised): from 6 s (420 k-points, light settings) to 21 s (864 k-points) on 16 vCPUs (AMD EPYC), summing to 1.9 min.", "r²SCAN relaxation (5 atoms, 600 k-points, spin-polarised, 9 steps): 69 s on 16 vCPUs (AMD EPYC).", "r²SCAN single point with band energies (10 atoms, 864 k-points, bands at 314 k-points, spin-polarised): 46 s on 16 vCPUs (AMD EPYC).", "Together these used 3.4 vCPU-hours."]}}